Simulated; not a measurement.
{"formula": "DyMn2", "space_group": "Fd-3m", "property": "optical response and colour of a metal", "method": {"name": "r²SCAN", "program": "our DFT code", "known_error": "In our tests on 21 metals, its reflectance near 633 nm missed the measured one by 4 percentage points in the median, but by 19 to 28 in copper, TiN and AuAl₂, and in an earlier test by 38 in VN."}, "notes": ["The spectrum is that of independent particles, without local fields or spin–orbit coupling. The free electrons' damping isn't calculated, but taken as 0.1 eV. The transitions between bands are smeared by 0.1 eV, and their lifetimes, which would smooth peaks and dips, are left out.", "A reflectance is a flat surface's at normal incidence, and the colour is that of its mirror reflection in daylight. They and ε are means over polarisations. The film is free-standing and has that mean ε, and the sunlight is AM1.5G. The sphere is far smaller than the wavelength, and a value for a range is a mean over photon energy.", "These are the figures of the magnetic order that is given, and can change much with that order. The plasma energy and colour can be far off if the moments are false. Its magnetic order, with its orbitals, has less symmetry than the structure, and so adds to any difference between polarisations. Domains, or warmth, would average that part out. The 4f electrons of Dy are held in the core, so every transition from or to them is missing.", "The lowest plasmon is taken as the first energy at which ε₁ rises through zero with an ε₂ under 2, or under 5 if that zero is sharp. The strongest peak of energy loss can lie far higher. Over 8 eV ε₁ often grazes zero, so the plasmon can be many eV wide, and another zero could have counted. Its energy hasn't been tested against measurement.", "The remaining notes are on the crystal's structure and ground state.", "Dy is calculated as trivalent, with its 4f electrons held in the core, so their moment and levels are left out. Its PAW file is pslibrary's, regenerated with an added f projector that was set by agreement with VASP.", "r²SCAN can give a metal moments that are too large, or that the real one lacks, and can choose the wrong order.", "r²SCAN's large moments on Mn made several metals' volumes over 5% too large in our tests."], "caution": "The crystal's structure or ground state is in some doubt; see the notes after the results.", "values": {"unscreened_plasma_energy_of_free_electrons_eV": 1.44, "lowest_plasmon_eV": 13.97, "interband_onset_eV": null, "reflectance_percent": {"450 nm": 49, "550 nm": 49, "633 nm": 53, "650 nm": 55}, "permittivity_at_633_nm": {"ε1": -2.7, "ε2": 16}, "interband_ε2": {"0.5 eV": 44, "0.75 eV": 40, "1 eV": 36, "1.25 eV": 33, "1.5 eV": 30, "2 eV": 15, "3 eV": 12, "5 eV": 6.5}, "plasmonic_quality_−ε1/ε2_at_633_nm": 0.17, "colour_CIELAB": {"L*": 75, "a*": 3, "b*": 1, "C*": 4}, "sunlight_absorbed_by_an_opaque_piece_percent": 45, "daylight_through_a_10_nm_film_percent": 31, "width_of_hyperbolic_range_eV": null, "absorption_of_a_small_sphere_in_water_um2_per_um3": {"400 to 700 nm": 19, "700 to 1350 nm": 4.9}, "mean_interband_ε2_from_800_to_2500_nm": 36}, "structure": {"origin_choice": 2, "cell": {"a": 7.815}, "sites": [["Dy", "8a", 0.125, 0.125, 0.125], ["Mn", "16d", 0.5, 0.5, 0.5]], "relaxed_in": "r²SCAN", "starting_structure": "a calculated one from the Materials Project"}, "ground_state": {"method": "r²SCAN", "program": "our DFT code", "energy_above_hull_meV_per_atom": 0, "magnetic_order_without_4f_moments": "antiferromagnetic"}, "notes_on_the_results": {"notes": ["The free electrons' plasma energy is 1.44 eV (1.5 along c, 1.5 along b and 1.4 along a). The mean ε₁ first rises through zero at 0.40 eV, but with an ε₂ of 56 that is too damped to count as a plasmon. The lowest zero that is sharp, or has little loss, is the plasmon at 13.97 eV.", "The mean ε₂ of the transitions between bands is already over 1 at 0.3 eV, the lowest energy that is looked at, so no onset is given. A clear window, in which it stays under 1 just above the plasmon, is looked for only where the plasmon lies under 5 eV.", "The absorption of a small sphere of it in water has no strong, clear peak between 0.5 and 5 eV, but rises to 72 μm² per μm³ by 5 eV. The sphere's plasmon needs ε₁ near −3.5 and a small ε₂.", "From 3.40 eV to 3.66 eV, ε₁ is negative for one polarisation and positive for another, and that is the widest of several such stretches. But to count as hyperbolic it has to be larger in size than ε₂ in both, and no such range is 0.05 eV wide. Within that stretch it comes nearest at 3.52 eV, where ε is −1.4 + 8.4i along b and 0.55 + 9.1i along a.", "The order of its spins splits polarisations that the structure makes alike, so its contrast between polarisations and any hyperbolic range may owe something to that order, and aren't given as values.", "The remaining notes are on the crystal's structure and ground state.", "In its magnetic order, a distortion strains the crystal by up to 0.8% and shifts atoms by up to 0.07 Å, which is averaged out in the structure that is given."]}, "run_times": {"this_property": ["Our DFT code, r²SCAN single point with independent-particle optics (12 atoms, 392 k-points, 196-point k-mesh for the optics, 212 bands, k·p interpolation between the k-points, spin-polarised): 2.3 min on 16 vCPUs (AMD EPYC)."]}}